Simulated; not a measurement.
{"formula": "KScO2", "space_group": "R-3m", "property": "point defect", "of": {"defect": "interstitial Sc"}, "method": {"name": "HSE06 supercell at one k-point, with the atoms held where r²SCAN left them after a search in PBEsol, and corrected for its size", "program": "VASP 6.6.1, with our DFT code for the band gap and the permittivities, and pydefect 0.10.1 for the correction"}, "notes": ["Charges from +3 to +1 were calculated, in a supercell of 64 atoms whose images lie 9.6 Å apart. There, at one mean-value k-point, away from Γ, VASP relaxed ten defect structures with PBEsol, and then, with r²SCAN, the best at each charge that the defect held. A relaxation stops, often at its first step in the second functional, once it is predicted to gain under 4 meV more in the first or 8 meV in the second, and that gain is counted. One that runs out of steps may have up to 50 meV left. The size correction (after Kumagai and Oba) uses a static permittivity of 8.4 to 19.0 by axis.", "Where Sc has a partly filled d or f shell, its levels are less sure, since its structures and spins come from semilocal functionals, and a hybrid too can misplace such a shell.", "Only its likeliest places were calculated, so a lower one may have been missed. Only the nearest neighbours are listed, so longer bonds may be left out.", "The remaining notes are on the crystal's structure and ground state.", "The gap in r²SCAN is typically 20 to 30% too narrow, by our tests."], "caution": "Some of these results are doubtful; see the notes after them.", "structure": {"cell": {"a": 3.213, "c": 18.314}, "sites": [["K", "3a", 0, 0, 0], ["Sc", "3b", 0, 0, 0.5], ["O", "6c", 0, 0, 0.226]], "relaxed_in": "r²SCAN", "starting_structure": "a calculated one from the Materials Project"}, "values": {"host_band_gap_eV": 5.36, "stable_charges": null, "transition_levels": [{"charges": "+3/+1", "above_valence_band_eV": 3.9, "below_conduction_band_eV": 1.46}, {"charges": "+1/0", "above_valence_band_eV": null, "below_conduction_band_eV": null}]}, "ground_state": {"method": "r²SCAN", "program": "our DFT code", "energy_above_hull_meV_per_atom": 0, "magnetic_order": "none"}, "notes_on_the_results": {"notes": ["VASP then ran HSE06 on three of the defect's structures and on the perfect cell, with the atoms held. Those are the states that were stable in r²SCAN or might become so, with any other spin that lay lowest in PBEsol but that neither of the two could hold, and the hybrid hasn't tested any other charge. The valence-band top is the perfect cell's highest level, moved by r²SCAN's step from its k-point to the true top, and the gap of 5.4 eV is HSE06's by our DFT code.", "The study in r²SCAN has these doubts. No charge more negative than +1 was calculated. The defect may rearrange again to take more carriers, so which of those are stable isn't known. The hybrid ran only on its structures, so a level beside a charge of 0 isn't settled here either.", "As the Fermi level rises through the gap, the defect's charge seems to go from +3 to +1, then 0. (+3/+1) lies 3.90 eV above the valence-band top and 1.46 eV below the conduction-band bottom. It takes more than one electron at once (negative U), and there the charge +2 lies 0.40 eV higher. (+1/0) isn't settled: at a charge of 0, its electron might trap itself in so polar a crystal, and no distortion that would trap it was calculated. It isn't known whether the defect can turn negative.", "Counting from the valence-band top, the study from r²SCAN's energies, in the same gap, has (+3/+1) at 3.89 eV; (+1/0) not settled. Not all of that study's levels are settled.", "At a charge of +3, it has 4 O at 1.98 to 2.10 Å. At a charge of +1, it has 3 O at 1.98 Å, and one Sc atom has moved 1.3 Å away from it.", "At a charge of +2, HSE06 leaves a force of 0.7 eV/Å, net of any in the perfect cell, on an atom of a localised state that misses being stable by 0.40 eV, so that state might gain up to some tenths of an eV by relaxing.", "HSE06 often makes so wide a gap too narrow, by a few tenths of an eV or, in the widest, by over 2 eV, so levels may lie further from one edge or both than is given, and one just inside the true gap may be missed."], "on_the_method": {"known_error": "This sort of defect wasn't checked systematically, but donors' levels deeper than 0.1 eV were 0.3 eV from measured ones on average, and anion vacancies' 0.5 eV."}}, "run_times": {"this_property": ["Our DFT code, r²SCAN single point (4 atoms, 196 k-points): 2 s on 4 vCPUs (AMD EPYC).", "Our DFT code, HSE06 single point with band energies (4 atoms, 100 k-points, bands at 4 k-points): 77 s on 16 vCPUs (Intel Xeon).", "Our DFT code, r²SCAN single point with band energies (4 atoms, 432 k-points, bands at 4 k-points): 4 s on 4 vCPUs (AMD EPYC).", "Our DFT code, r²SCAN DFPT Γ-point phonons, permittivity and Born charges with their ground state (4 atoms, 196 k-points, further k-points of its own for the field's response): 13 s on 4 vCPUs (AMD EPYC).", "pydefect, finite-size charge corrections, 16 runs: 2 to 3 s each on 4 vCPUs (AMD EPYC), summing to 37 s.", "Its runs, timed or not, include those on the perfect crystal, and the semilocal search for the defect's structures."]}}